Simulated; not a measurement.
{"formula": "Sr2SnTe2S2", "space_group": "P2_1/m", "property": "point defect", "of": {"defect": "Te vacancy", "site_is_one_of": [["Te", "2e", 0.5975, 0.25, 0.4313], ["Te", "2e", 0.5726, 0.25, 0.8619]]}, "method": {"name": "r²SCAN+rVV10 supercell at one k-point, searched from several starting structures in PBEsol, corrected for its size, and set against HSE06's band edges", "program": "VASP 6.6.1, with our DFT code for the band edges and the permittivity, and pydefect 0.10.1 for the correction", "known_error": "Seven anion vacancies' levels were 0.6 eV from measured ones on average; formation energies were 0.5 eV off for Schottky and Frenkel pairs, nearly all in halides, and a like calculation of neutral oxygen vacancies was 0.8 eV off."}, "notes": ["The remaining notes are on the crystal's structure and ground state.", "Without spin–orbit coupling, a narrow gap in r²SCAN+rVV10 of a compound of Sb, Te, Hg or Tl can be too wide as well as too narrow."], "caution": "Some of these results are doubtful; see the notes after them.", "values": {"stable_charges": null, "transition_levels": null, "formation_energy_with_fermi_level_at_valence_band_top_eV": null, "formation_energy_with_fermi_level_in_mid_gap_eV": null}, "structure": {"cell": {"a": 7.359, "b": 6.994, "c": 8.563, "beta": 106.45}, "sites": [["Sr", "2e", 0.2117, 0.25, 0.0574], ["Sr", "2e", 0.1758, 0.25, 0.5411], ["Sn", "2e", 0.7519, 0.25, 0.1825], ["Te", "2e", 0.5975, 0.25, 0.4313], ["Te", "2e", 0.5726, 0.25, 0.8619], ["S", "4f", 0.012, 0.4976, 0.7614]], "relaxed_in": "r²SCAN+rVV10", "starting_structure": "a guess, made by putting other elements into a known structure and scaling its cell"}, "ground_state": {"method": "r²SCAN+rVV10", "program": "our DFT code", "energy_above_hull_meV_per_atom": 85, "magnetic_order": "none"}, "notes_on_the_results": {"notes": ["By its imaginary polar vibration the perfect crystal would distort at 0 K, and these numbers are for the undistorted form.", "Charges from +2 to 0 were calculated, in a supercell of 56 atoms whose images lie 11.9 Å apart. There, at one mean-value k-point, away from Γ, VASP relaxed five defect structures with PBEsol, and then, with r²SCAN+rVV10, the best at each charge that the defect held. A relaxation stops, often at its first step in the second functional, once it is predicted to gain under 4 meV more in the first or 8 meV in the second, and that gain is counted. One that runs out of steps may have up to 50 meV left. The size correction (after Kumagai and Oba) uses a static permittivity taken as 13 to 50 by axis. In our DFT code's perturbation theory with r²SCAN a polar vibration is imaginary, at 21i cm⁻¹, so the crystal has no static permittivity of its own, and that vibration is taken as real and very soft.", "The band edges are HSE06's, by our DFT code, 0.9 eV apart. Aligned by the mean electrostatic potential, HSE06's valence-band top lies 0.25 eV below r²SCAN+rVV10's, and its conduction-band bottom 0.13 eV above r²SCAN+rVV10's, whose gap is 0.56 eV with the supercell's settings. These values leave out spin–orbit coupling, which narrows the ground state's gap by 0.06 eV. Unless it is said below, a deep level stays put while those edges move, so its depth changes by that edge's shift.", "The defect's levels aren't settled, since the perfect crystal itself gains by the distortion that the defect sets off.", "What follows is what came out all the same, and none of it is settled. Started from the distortion around one of the defect's states, the perfect supercell falls by 0.33 eV in PBEsol, and each state's energy may hold a gain of that kind. The states that are counted give no level in the gap.", "At a charge of 0, its nearest Sn (at first 2.69 Å away) moves about 0.5 Å inwards.", "Formation energy, not settled: 0.62 eV with the Fermi level in mid-gap (0.62 eV at the valence-band top and 0.62 eV at the conduction-band bottom), under the conditions of growth that favour the defect most, with a chemical potential, counted from the element at 0 K, of 0.00 eV for Te, in equilibrium with elemental Te. These energies put the crystal 85 meV per atom above its competing phases of other formulas, so it is taken as level with them, which narrows the chemical potentials' range or fixes them.", "It didn't settle on every site, so a lower one may have been missed. No run was made at a negative charge, since the search stops where PBEsol shows no level of the defect's own for more electrons, so such a state isn't ruled out.", "The remaining notes are on the crystal's structure and ground state.", "The crystal's relaxation moved far from the starting structure."]}, "run_times": {"this_property": ["Our DFT code, r²SCAN single point (14 atoms, 24 k-points): 14 s on 4 vCPUs (AMD EPYC).", "Our DFT code, r²SCAN single point (14 atoms, 96 k-points): 10 s on 16 vCPUs (AMD EPYC).", "Our DFT code, r²SCAN single point with band energies, 3 runs (14 atoms, 60 k-points): from 9 s (bands at 22 k-points) to 27 s (bands at 127 k-points) on 16 vCPUs (AMD EPYC), summing to 47 s.", "Our DFT code, r²SCAN single point with band energies (14 atoms, 60 k-points, bands at 11 k-points): 22 s on 4 vCPUs (AMD EPYC).", "Our DFT code, HSE06 single point with band energies (14 atoms, 36 k-points, bands at 2 k-points): 2.0 min on 32 vCPUs (Intel Xeon).", "Our DFT code, r²SCAN single point with band energies (14 atoms, 48 k-points, bands at 4 k-points): 23 s on 4 vCPUs (Intel Xeon).", "Our DFT code, r²SCAN DFPT Γ-point phonons, permittivity and Born charges with their ground state (14 atoms, 60 k-points, 252-point k-mesh for the density and further k-points of its own for the field's response): 14 min on 16 vCPUs (Intel Xeon).", "Our DFT code, r²SCAN DFPT Γ-point phonons with their ground state (14 atoms, 210 k-points): 3.2 min on 16 vCPUs (Intel Xeon).", "pydefect, finite-size charge corrections, 4 runs: 3 s each on 4 vCPUs, summing to 12 s.", "Its runs, timed or not, include those on the perfect crystal, and any on an element, but not those behind its hull of competing phases."]}}